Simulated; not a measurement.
{"formula": "Sc11Ni4Ga9", "space_group": "Cmmm", "property": "relaxed structure and formation energy", "method": {"name": "r²SCAN", "program": "dft", "known_error": "On alloys and other crystals with few anions or none in our tests, it missed measured formation enthalpies by 0.05 eV per atom and volumes by 1.5% on average. Its competing phases and elements may have used any of our builds. Put on one zero, their energies agreed within 0.13 meV per atom in nine of ten, but about one magnetic run in fifty ended in another state."}, "notes": ["A learned potential took the relaxation's first steps, and DFT finished it. No distortion of lower symmetry was looked for, except any that an order of spins or orbitals brings, so the crystal may be unstable against one.", "The hull is built from a list of measured and predicted phases of these elements, in the same method. Most of those were relaxed by a learned potential and then loosely by DFT, which in a few left the potential's cell as it was.", "In our tests the cohesive energies of 22 transition metals missed by 0.4 eV per atom on average, and a compound carries its elements' errors in proportion.", "The states at the Fermi level are averaged over about 0.1 eV.", "A label such as Sc1 counts that element's sites, in the structure's order.", "The formation energy is relative to hcp Sc (ferromagnetic in r²SCAN, unlike the real metal; the moments lower that metal by about 40 meV per Sc atom), ferromagnetic fcc Ni and α-Ga.", "Our list of phases has no other structure of this formula, so none was compared."], "values": {"formation_energy_eV_per_atom": -0.674, "energy_above_hull_meV_per_atom": 0, "cohesive_energy_eV_per_atom": 4.36, "band_gap_eV": 0.0, "states_at_fermi_level_per_eV_per_atom": 0.5, "unenhanced_sommerfeld_coefficient_mJ_per_K2_per_mol_of_atoms": 1.18, "density_g_per_cm3": 5.4, "volume_Å3_per_atom": 17.37, "magnetic_order": "none", "dimensions_of_bonding": 3, "is_polar": false, "nearest_neighbours_Å": {"Sc–Ni": 2.53, "Ni–Ga": 2.66, "Sc–Ga": 2.84}, "neighbours": {"Sc1": "8 Ga at 2.88 Å and 4 Sc (2 at 3.17 and 2 at 3.28 Å) [cuboctahedron]", "Sc2 and Sc4": "4 Ni at 2.63 Å, 6 Ga at 2.98 to 2.99 Å and 6 Sc at 3.28 to 3.53 Å", "Sc3": "8 Ga (4 at 2.93 and 4 at 3.09 Å) and 5 Sc (2 at 3.14, 1 at 3.17 and 2 at 3.28 Å)", "Sc5": "2 Ni at 2.53 Å (81° apart), 6 Ga (2 at 2.84, 2 at 2.88 and 2 at 3.05 Å) and 4 Sc (1 at 3.08, 1 at 3.14 and 2 at 3.28 Å)", "Ni": "6 Sc (2 at 2.53 and 4 at 2.63 Å) and 3 Ga (1 at 2.66, 1 at 2.68 and 1 at 2.82 Å)", "Ga1": "4 Ni at 2.82 Å, 8 Sc (4 at 2.98 and 4 at 2.99 Å) and 2 Ga at 3.28 Å", "Ga2 and Ga3": "1 Ni at 2.66 to 2.68 Å, 3 Ga (1 at 2.69 to 2.77 and 2 at 3.28 Å) and 8 Sc at 2.84 to 3.09 Å [distorted anticuboctahedron]"}, "shortest_distances_of_other_pairs_Å": {"Ni–Ni": 3.28}, "lowest_mixture_of_other_formulas": [{"formula": "ScNiGa", "space_group": "Pnma", "share_of_atoms": 0.5, "formation_energy_eV_per_atom": -0.68, "structure_is_by_analogy": true}, {"formula": "Sc3Ga2", "space_group": "I4/mcm", "share_of_atoms": 0.417, "formation_energy_eV_per_atom": -0.643, "structure_is_from": "the Materials Project"}, {"formula": "ScGa", "space_group": "Cmcm", "share_of_atoms": 0.083, "formation_energy_eV_per_atom": -0.683, "structure_is_from": "the Materials Project"}], "energy_above_that_mixture_meV_per_atom": -10}, "structure": {"cell": {"a": 12.999, "b": 19.562, "c": 3.279}, "sites": [["Sc", "2a", 0, 0, 0], ["Sc", "4g", 0.3073, 0, 0], ["Sc", "4i", 0, 0.162, 0], ["Sc", "4i", 0, 0.3726, 0], ["Sc", "8p", 0.2412, 0.1714, 0], ["Ni", "8q", 0.1539, 0.3983, 0.5], ["Ga", "2c", 0.5, 0, 0.5], ["Ga", "8q", 0.1035, 0.2655, 0.5], ["Ga", "8q", 0.1472, 0.0708, 0.5]], "relaxed_in": "r²SCAN", "before_relaxation": {"source": "a calculated one from the Alexandria database", "space_group": "Cmmm", "cell": {"a": 13.107, "b": 19.701, "c": 3.296}, "sites": [["Sc", "2a", 0, 0, 0], ["Sc", "4g", 0.3065, 0, 0], ["Sc", "4i", 0, 0.162, 0], ["Sc", "4i", 0, 0.372, 0], ["Sc", "8p", 0.2404, 0.1716, 0], ["Ni", "8q", 0.1537, 0.3982, 0.5], ["Ga", "2c", 0.5, 0, 0.5], ["Ga", "8q", 0.1048, 0.265, 0.5], ["Ga", "8q", 0.146, 0.0711, 0.5]]}}, "notes_on_the_results": {"notes": ["The relaxed crystal is itself among the listed phases, one from Alexandria.", "No lower state came from starting with parallel or opposed spins."]}, "run_times": {"relaxation_and_ground_state": ["The learned potential PET-OMat, first guess at the structure, which DFT may not use (24 atoms): 8 s on 4 vCPUs (AMD EPYC).", "r²SCAN single point (24 atoms, 24 k-points, spin-polarised): 1.8 min on 4 vCPUs (Intel Xeon 6975P-C).", "r²SCAN relaxation (24 atoms, 108 k-points, 4 steps): 57 s on 4 vCPUs (AMD EPYC 9R45).", "r²SCAN single point, 10 runs (light settings): from 12 s (24 atoms, 108 k-points) to 2.2 min (48 atoms, 72 k-points, spin-polarised) on 16 vCPUs, summing to 8.8 min.", "r²SCAN single point, 2 runs (24 atoms): 46 s (96 k-points, light settings) and 51 s (216 k-points) on 4 vCPUs.", "r²SCAN single point with band energies (24 atoms, 108 k-points, bands at 121 k-points): 4 s on one H100 GPU.", "Together these used 2.6 vCPU-hours and 4 s of an H100."]}}